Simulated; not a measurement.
{"formula": "RbCeMnSe3", "space_group": "Cmcm", "property": "magnetic ordering temperature, exchange couplings and magnons", "method": {"name": "r²SCAN+rVV10 fit to collinear orders' energies, with a classical Monte Carlo", "program": "The DFT code and UppASD 6.0.2", "known_error": "On insulators in our tests, it came within a quarter of the measured ordering temperature for 8 of 17, and was mostly too high."}, "notes": ["These values belong to the calculated collinear order, which may well not be the real one, and another order would have others.", "The couplings are from the energies of collinear orders, with the relaxed crystal held. 14 runs were made, in cells of up to 24 atoms. The k-meshes have 32 to 81 points.", "The Curie–Weiss temperature is much rougher than an ordering temperature, and can have the wrong sign where couplings compete.", "For Cr, Mn, Fe and Ni, r²SCAN's couplings are about 1.2 to 2.2 times too strong (judging by Alaei et al., arXiv:2504.15764). Classical spins order too low, which partly hides that in the temperature.", "The remaining notes are on the crystal's structure and ground state.", "r²SCAN leaves the 4f electron of trivalent Ce at the Fermi level, which can make an insulator a metal. A partly filled 4f shell has several states in r²SCAN, and a calculation can end in one that is up to 0.1 eV per atom above the lowest.", "r²SCAN+rVV10 can choose the wrong magnetic order, or give one to a crystal that really has none."], "caution": "Some of these results are doubtful; see the notes after them.", "structure": {"cell": {"a": 4.314, "b": 14.821, "c": 11.441}, "sites": [["Rb", "4c", 0, 0.2572, 0.25], ["Ce", "4a", 0, 0, 0], ["Mn", "4c", 0, 0.5375, 0.25], ["Se", "4c", 0, 0.9408, 0.25], ["Se", "8f", 0, 0.372, 0.567]], "relaxed_in": "r²SCAN+rVV10", "starting_structure": "a calculated one from the Alexandria database"}, "values": {"neel_temperature_K": null}, "ground_state": {"method": "r²SCAN+rVV10", "program": "dft", "energy_above_hull_meV_per_atom": 15, "magnetic_order": "antiferromagnetic"}, "notes_on_the_results": {"notes": ["Those differ slightly, which adds to the error of any difference between the runs, and can by itself fail a check.", "Because of the f moments of Ce, none of the figures below is given as a value.", "They are fitted to E = −Σ J e·e over pairs of unit vectors, so a positive J favours parallel spins. There are 8 couplings, out to 7.4 Å, which take in those of longer bonds. Of the couplings, 4 are too small to tell from none, and taken as none. The fit has no separate term for one bond within that reach, at 7.10 Å, so its coupling is either missing or taken in by others. The fit misses the energies by 0.19 meV per spin, where those energies span 27 meV per spin. The spins are Ce 1.0 and Mn 5.0 μB, by the orders' net moments. Spin–orbit coupling is left out, and the functional describes the f moments of Ce badly, so what follows may be far from the truth.", "The chief couplings in meV, each with the first atom's number of such neighbours and how their spins lie: Ce–Mn +1.9 (4 at 3.63 Å, half opposed); Mn–Mn −16.9 (2 at 4.31 Å, opposed), −4.1 (2 at 5.83 Å, parallel), −3.1 (4 at 7.25 Å, opposed).", "All of one atom's couplings add up to: Ce 0.00, Mn +37.7 meV. In such a sum each counts as positive where it favours this order. In the model, parallel spins lie 19 meV per spin above this order, with the structure held.", "Cooled in UppASD, the model ends in a spiral or canted state, 0.16 meV per spin below this order. That gain is 1.7% of the cooled state's energy. In that state the Ce–Mn pairs at 3.63 Å that are opposed in this order have a mean cosine of +0.08, and the Ce–Mn pairs at 3.63 Å that are parallel in this order have a mean cosine of +0.08. The gain is under twice what the fit misses its own energies by, so it doesn't show which state is really lower.", "In a classical Monte Carlo (UppASD) the cooled state orders at 42 K, against 146 K in mean field. That state isn't the collinear order that was calculated. In one direction its order has next to no stiffness, since its layers or chains are hardly coupled or since couplings cancel, and a lone layer or chain of such spins never quite orders. So the Monte Carlo's figure is only an estimate: the temperature at which the order spreads across the finite sample that was simulated, or across one of its layers. Whether and where the real crystal orders would depend on its anisotropy and on quantum fluctuations, which are left out. The Curie–Weiss temperature is −190 K for these classical spins.", "With the same couplings, quantum spins that all had one S would have mean-field and Curie–Weiss temperatures (S + 1)/S times as large as these classical ones. But the model's moments differ in size, and if the real spins do too, no such factor holds.", "The remaining notes are on the crystal's structure and ground state.", "Beside the open 4f shell of trivalent Ce, the gap in r²SCAN+rVV10 usually opens at the 4f levels, and one of this size was typically a third of HSE06's in our tests."]}, "run_times": {"this_property": ["r²SCAN+rVV10 single point, 4 runs (24 atoms, 36 k-points, spin-polarised): 22 to 74 s each on 16 vCPUs, summing to 3.5 min.", "r²SCAN+rVV10 single point, 10 runs (spin-polarised): from 40 s (12 atoms, 81 k-points) to 10 min (24 atoms, 36 k-points) on 16 vCPUs, summing to 29 min.", "UppASD, classical Heisenberg Monte Carlo temperature scan with the model's ground state (8 spins and 32 couplings per cell, supercells of some thousands of spins): 35 s on 16 vCPUs (Intel Xeon).", "Together these used 8.8 vCPU-hours."]}}